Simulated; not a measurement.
{"formula": "In3S4", "space_group": "Fd-3m", "property": "surface energy and work function", "of": {"face": "(1 0 0)", "terminations": ["half a plane of In, with 2 S at 1.29 Å beneath it as cut", "half a plane of In, with 2 S at 1.29 Å beneath it as cut"]}, "method": {"name": "r²SCAN on a slab", "program": "dft", "known_error": "In our r²SCAN tests, work functions were 0.2 eV too low on average and up to 0.7 (37 faces of 16 crystals), and five elements' mean surface energies within 21% of measurement; compounds' are untested."}, "notes": ["The surface stress is rough: in our test on one face of a metal, it went from 0.8 to 1.9 N/m with the mesh and the thickness.", "The cut leaves half of one plane on each side, and a face that ends in a whole plane can have very different values.", "The cut breaks 9.8 In–S (2.55 to 2.67 Å) bonds per nm², for the two new faces together.", "The slab's two sides end in the same planes, but their atoms may lie differently, so its energy and stress are their means, and any pair of numbers has one for each.", "The slab is bare and stoichiometric. A learned potential (PET-OMat) chose its cut and starting positions, from which r²SCAN relaxed it, with its middle held. A reconstruction may have been missed, and no other thickness was tried.", "The remaining notes are on the crystal's structure and ground state.", "A real form can lie above another if it is made at high pressure or temperature. DFT can also misrank two forms, as r²SCAN puts rutile above anatase, and hcp Co above bcc."], "caution": "Some of these results are doubtful; see the notes after them.", "values": {"mean_surface_energy_J_per_m2": 0.22, "work_function_eV": [4.33, 4.01], "mean_tensile_surface_stress_averaged_over_directions_N_per_m": 1.3, "outer_atoms_move_out_from_slab_middle_A": [{"In": 0.21}, {"In": 0.26}]}, "structure": {"origin_choice": 2, "cell": {"a": 11.048}, "sites": [["In", "8a", 0.125, 0.125, 0.125], ["In", "16d", 0.5, 0.5, 0.5], ["S", "32e", 0.2584, 0.2584, 0.2584]], "relaxed_in": "r²SCAN", "starting_structure": "a calculated one from the Materials Project", "slab": {"atoms": 56, "thickness_A": 11.0, "surface_cell": {"a": 7.81, "b": 15.62, "gamma": 90.0}}}, "ground_state": {"method": "r²SCAN", "program": "dft", "energy_above_hull_meV_per_atom": 74, "magnetic_order": "none"}, "notes_on_the_results": {"notes": ["The atoms of so soft a crystal can stay where the learned potential left them, with forces under the limit, so the outer atoms' moves are unsure.", "Another cut of this face gives 0.26 J/m², as the mean of its two sides.", "The remaining notes are on the crystal's structure and ground state.", "Another structure of this formula, one from Alexandria in space group R-3m, lies 17 meV per atom below the crystal."]}, "run_times": {"this_property": ["The learned potential PET-OMat, first guess at the structure, which DFT may not use (14 atoms): 10 s on 4 vCPUs (Intel Xeon).", "The learned potential PET-OMat, screening and relaxations of candidate slabs, 3 runs (at most 112 atoms): from 84 s (1 face) to 4.6 min (8 faces) on 16 vCPUs, summing to 9.2 min.", "r²SCAN relaxation in a fixed cell, 5 runs (cell with vacuum): from 2.4 min (28 atoms, 25 k-points, 4 steps) to 33 min (112 atoms, 9 k-points, 7 steps) on 16 vCPUs, summing to 57 min.", "r²SCAN single point, 7 runs: from 31 s (28 atoms, 49 k-points, cell with vacuum) to 2.6 min (56 atoms, 28 k-points, cell with vacuum) on 16 vCPUs (AMD EPYC), summing to 9.1 min.", "r²SCAN single point, 2 runs (14 atoms): 40 s (539 k-points) and 45 s (588 k-points) on 4 vCPUs (AMD EPYC).", "r²SCAN single point (112 atoms, 16 k-points, cell with vacuum): 3.2 min on 32 vCPUs (AMD EPYC).", "r²SCAN single point with band energies (56 atoms, 28 k-points, bands at 14 k-points, cell with vacuum): 6.0 min on 16 vCPUs (Intel Xeon).", "Together these used 24 vCPU-hours.", "These runs were for 5 cuts of its faces together."]}}